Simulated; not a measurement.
{"formula": "SnF3", "space_group": "P4_2/mcm", "property": "relaxed structure and formation energy", "method": {"name": "r²SCAN", "program": "dft", "known_error": "On oxides and halides in our tests, it missed measured formation enthalpies by 0.07 eV per atom and volumes by 1% on average. Its competing phases and elements may have used any of our builds. Put on one zero, their energies agreed within 0.13 meV per atom in nine of ten, but about one magnetic run in fifty ended in another state."}, "notes": ["A learned potential took the relaxation's first steps, and DFT finished it. No distortion of lower symmetry was looked for, except any that an order of spins or orbitals brings, so the crystal may be unstable against one.", "The values with spin–orbit coupling rest on a further run, with no atom moved. All the others leave it out.", "The hull is built from a list of measured and predicted phases of these elements, in the same method. Most of those were relaxed by a learned potential and then loosely by DFT, which in a few left the potential's cell as it was.", "A label such as Sn1 counts that element's sites, in the structure's order.", "The formation energy is relative to grey Sn and F₂ molecules.", "The gap of a halide in r²SCAN is typically 25 to 35% too narrow, by our tests."], "values": {"formation_energy_eV_per_atom": -2.58, "energy_above_hull_meV_per_atom": 25, "cohesive_energy_eV_per_atom": 4.05, "band_gap_eV": 3.33, "gap_is_direct": true, "least_direct_gap_eV": 3.33, "density_g_per_cm3": 4.96, "volume_Å3_per_atom": 14.7, "magnetic_order": "none", "formation_energy_with_spin_orbit_eV_per_atom": -2.571, "band_gap_with_spin_orbit_eV": 3.31, "least_direct_gap_with_spin_orbit_eV": 3.31, "dimensions_of_bonding": 3, "is_polar": false, "nearest_neighbours_Å": {"Sn–F": 1.98}, "neighbours": {"Sn1": "6 F (4 at 1.98 and 2 at 1.99 Å) [SnF₆ octahedron, angles 87 to 93°]", "Sn2": "8 F (4 at 2.35 and 4 at 2.78 Å)", "F1": "3 Sn (1 at 1.99 and 2 at 2.78 Å)", "F2": "2 Sn at 1.98 and 2.35 Å (159° apart)"}, "lowest_mixture_of_other_formulas": [{"formula": "Sn3F8", "space_group": "P2_1/c", "share_of_atoms": 0.688, "formation_energy_eV_per_atom": -2.574, "structure_is_from": "the Materials Project"}, {"formula": "SnF4", "space_group": "I4/mmm", "share_of_atoms": 0.312, "formation_energy_eV_per_atom": -2.623, "structure_is_from": "the Materials Project"}], "energy_above_that_mixture_meV_per_atom": 9}, "structure": {"cell": {"a": 5.101, "c": 9.036}, "sites": [["Sn", "2a", 0, 0, 0], ["Sn", "2d", 0.5, 0.5, 0.25], ["F", "4i", 0.2754, 0.2754, 0], ["F", "8o", 0.1996, 0.1996, 0.3499]], "relaxed_in": "r²SCAN", "before_relaxation": {"source": "a guess, made by putting other elements into another crystal's structure, and relaxing or resizing it with learned potentials", "space_group": "P4_2/mcm", "cell": {"a": 5.084, "c": 9.138}, "sites": [["Sn", "2a", 0, 0, 0], ["Sn", "2d", 0.5, 0.5, 0.25], ["F", "4i", 0.2768, 0.2768, 0], ["F", "8o", 0.1998, 0.1998, 0.3509]]}}, "notes_on_the_results": {"notes": ["Through its 6 F, Sn1 shares corners with 8 Sn (Sn–F–Sn 126 to 159°). Through its 8 F, Sn2 shares edges with 2 Sn, and corners with 8 Sn.", "The crystal lies 25 meV per atom above another structure of this formula, one built by analogy with a form of SnGeF₆, in space group C2/c. That structure has a formation energy of −2.605 eV per atom and 15.7 Å³ per atom, and is listed with 16 atoms in its primitive cell. On its own mesh of k-points, that structure's gap is 4.1 eV in r²SCAN.", "Another structure of this formula, one from the Materials Project in space group Fm-3m, lies 11 meV per atom above the crystal.", "The relaxed crystal is itself among the listed phases, one built by analogy with a form of PbF₃.", "No moments survive from a start with parallel spins.", "The band gap is direct, at X."]}, "run_times": {"relaxation_and_ground_state": ["The learned potential PET-MAD, first guess at the structure, which DFT may not use (16 atoms): 15 s on 4 vCPUs (AMD EPYC).", "r²SCAN single point, 3 runs (16 atoms): from 8 s (36 k-points) to 14 s (150 k-points) on 4 vCPUs (AMD EPYC), summing to 33 s.", "r²SCAN relaxation (16 atoms, 75 k-points, 6 steps): 17 s on 4 vCPUs (AMD EPYC).", "r²SCAN single point with band energies, 2 runs (16 atoms, 75 k-points): 10 s (bands at 4 k-points) and 18 s (bands at 46 k-points) on 4 vCPUs (AMD EPYC).", "r²SCAN+SOC single point with band energies (16 atoms, 36 k-points, bands at 9 k-points): 7 s on 16 vCPUs (AMD EPYC).", "Together these used 8.1 vCPU-minutes."]}}